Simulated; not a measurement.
{"formula": "LuOBr", "space_group": "P4/nmm", "property": "electric field gradients and quadrupole couplings", "method": {"name": "r²SCAN+rVV10", "program": "dft", "known_error": "In our tests on 74 crystals, 83 quadrupole couplings of various elements lay typically 10% from the measured ones, and within 25% four times in five, though small ones can be far off."}, "notes": ["The gradients are for atoms at rest. Vzz is the tensor's principal value of largest size. A coupling is the size of eQVzz/h, for the isotope's tabulated quadrupole moment Q (Stone, IAEA, INDC(NDS)-0833, 2021).", "Spin–orbit coupling is left out, which can move the gradients at and beside Lu. In our tests it moved some heavy elements' by next to nothing, and Bi's in Bi₂Se₃ by over half.", "The remaining notes are on the crystal's structure and ground state.", "A real form can lie above another if it is made at high pressure or temperature. DFT can also misrank two forms, as r²SCAN puts rutile above anatase, and hcp Co above bcc.", "The gap in r²SCAN+rVV10 is typically 20 to 30% too narrow, by our tests."], "structure": {"origin_choice": 2, "cell": {"a": 3.743, "c": 8.298}, "sites": [["Lu", "2c", 0.25, 0.25, 0.1334], ["O", "2a", 0.75, 0.25, 0], ["Br", "2c", 0.25, 0.25, 0.67]], "relaxed_in": "r²SCAN+rVV10", "starting_structure": "a measured one from the Crystallography Open Database"}, "values": {"sites": {"Lu": {"Vzz_1e21_V_per_m2": 19.4, "asymmetry": 0.0, "isotope": "175Lu", "quadrupole_coupling_size_MHz": 1638, "highest_NQR_line_MHz": 351}, "O": {"Vzz_1e21_V_per_m2": 1.13, "asymmetry": 0.0, "isotope": "17O", "quadrupole_coupling_size_MHz": 0.699, "highest_NQR_line_MHz": 0.21}, "Br": {"Vzz_1e21_V_per_m2": -8.32, "asymmetry": 0.0, "Vzz_axis": "along c", "isotope": "79Br", "quadrupole_coupling_size_MHz": 62.1, "highest_NQR_line_MHz": 31.0}}}, "ground_state": {"method": "r²SCAN+rVV10", "program": "dft", "energy_above_hull_meV_per_atom": 13, "magnetic_order": "none"}, "notes_on_the_results": {"notes": ["By Löwdin's projections, Br's p orbital along the axis of Vzz holds 1.84 electrons, and the two across it 1.79 each on average. These counts move charge from anions to cations, so they compare only between sites with like neighbours, and to about 0.03 electron. In our tests an imbalance of under 0.2 electron followed the gradient poorly.", "The remaining notes are on the crystal's structure and ground state.", "The crystal lies 13 meV per atom above another structure of this formula, one from Alexandria in space group R-3m."]}, "run_times": {"this_property": ["r²SCAN+rVV10 single point with electric field gradients (6 atoms, 294 k-points): 8 s on 4 vCPUs (AMD EPYC).", "r²SCAN+rVV10 single point (6 atoms, 294 k-points): 10 s on 4 vCPUs (AMD EPYC).", "Together these used 72 vCPU-seconds."]}}